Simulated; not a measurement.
{"formula": "Cs2KRh(CN)6", "space_group": "P2_1/c", "property": "surface energy and band edges", "of": {"face": "(1 0 -1)", "termination": "N, with CN at 0.98 Å and CN at 1.60 Å beneath it as cut"}, "method": {"name": "r²SCAN on a slab, with HSE06 for the band edges that are marked so", "program": "dft", "known_error": "In our tests on ten faces, ionisation energies were on average 0.4 eV off in HSE06 and 0.8 in r²SCAN, and up to 1.1 and 1.7 too low (MgO), and seven faces' affinities 0.3 and 0.4 eV off on average, and up to 0.9 and 1.2; the surface energy is untested."}, "notes": ["The band edges are the crystal's own, and leave out the face's states in the gap.", "The cut isn't flat, but goes round some atoms.", "The cut breaks 8.6 Cs–N (3.25 to 3.87 Å) and 4.3 K–N (2.82 to 2.85 Å) bonds per nm², for the two new faces together.", "The slab is bare and stoichiometric. A learned potential (PET-OMat) chose its cut and starting positions, from which r²SCAN relaxed it, with its middle held. A reconstruction may have been missed.", "The remaining notes are on the crystal's structure and ground state.", "The gap in r²SCAN is typically 20 to 30% too narrow, by our tests."], "values": {"surface_energy_J_per_m2": 0.22, "ionisation_energy_eV": 7.97, "electron_affinity_eV": 2.14, "ionisation_energy_hse06_eV": 8.71, "electron_affinity_hse06_eV": 1.55, "gap_at_face_eV": 5.31, "filled_surface_states_above_valence_top_eV": 0.52, "tensile_surface_stress_averaged_over_directions_N_per_m": -0.2, "outer_atoms_move_out_from_slab_middle_A": {"N": -0.22}}, "structure": {"cell": {"a": 7.741, "b": 8.268, "c": 13.523, "beta": 124.19}, "sites": [["Cs", "4e", 0.2225, 0.0741, 0.748], ["K", "2a", 0, 0, 0], ["Rh", "2d", 0.5, 0, 0.5], ["C", "4e", 0.2537, 0.1315, 0.465], ["C", "4e", 0.3265, 0.7018, 0.9548], ["C", "4e", 0.4103, 0.0261, 0.33], ["N", "4e", 0.108, 0.2059, 0.4421], ["N", "4e", 0.2234, 0.6828, 0.4276], ["N", "4e", 0.3594, 0.0451, 0.232]], "relaxed_in": "r²SCAN", "starting_structure": "a calculated one from the Open Quantum Materials Database", "slab": {"atoms": 96, "thickness_A": 23.2, "surface_cell": {"a": 8.27, "b": 11.19, "gamma": 90.0}}}, "ground_state": {"method": "r²SCAN", "program": "dft", "energy_above_hull_meV_per_atom": 1, "magnetic_order": "none"}, "run_times": {"this_property": ["The learned potential PET-OMat, first guess at the structure, which DFT may not use (32 atoms): 9 s on 4 vCPUs (AMD EPYC).", "The learned potential PET-OMat, screening and relaxations of candidate slabs, 3 runs (at most 128 atoms): from 2.6 min (1 face) to 18 min (13 faces) on 16 vCPUs (AMD EPYC), summing to 24 min.", "r²SCAN relaxation in a fixed cell, 6 runs (cell with vacuum): from 59 s (32 atoms, 6 k-points, 5 steps) to 9.3 min (96 atoms, 6 k-points, 5 steps) on 16 vCPUs (AMD EPYC), summing to 32 min.", "r²SCAN single point, 10 runs: from 6 s (32 atoms, 3×3×3 k-mesh) to 2.0 min (96 atoms, 6 k-points, cell with vacuum) on 16 vCPUs (AMD EPYC), summing to 9.1 min.", "r²SCAN single point, 2 runs (32 atoms): 24 s (4 k-points, cell with vacuum) and 33 s (18 k-points) on 4 vCPUs.", "r²SCAN single point with band energies, 3 runs (cell with vacuum): from 4.2 min (64 atoms, 9 k-points, bands at 16 k-points) to 6.1 min (96 atoms, 6 k-points, bands at 17 k-points) on 16 vCPUs (AMD EPYC), summing to 16 min.", "r²SCAN single point with band energies, 2 runs (32 atoms, bands at 1 k-point): 37 s (8 k-points) and 39 s (12 k-points) on 4 vCPUs (Intel Xeon).", "HSE06 single point with band energies (32 atoms, 8 k-points, bands at 2 k-points): 4.3 min on 32 vCPUs (Intel Xeon).", "HSE06 single point, 2 runs (4 k-points, cell with vacuum): 6.5 min (32 atoms) and 41 min (64 atoms) on 16 vCPUs (AMD EPYC).", "HSE06 single point (64 atoms, 4 k-points, cell with vacuum): 31 min on 32 vCPUs (AMD EPYC).", "Together these used 54 vCPU-hours.", "These runs were for 3 cuts of its faces together."]}}